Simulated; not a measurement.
{"formula": "CsCoNpSe3", "space_group": "Cmcm", "property": "band gap", "method": {"name": "HSE06, without phonons or spin–orbit coupling", "program": "dft", "known_error": "We have no test on such magnets, and in our tests on four magnetic dioxides of actinides HSE06 missed the measured gap by 0.3 eV on average."}, "notes": ["Whether the gap is direct is judged in the zone of the magnetic cell, which is twice as large as the crystal's primitive cell and folds its bands.", "HSE06 can open a false gap in a magnetic chalcogenide, pnictide or intermetallic compound of V, Cr, Fe, Co or Ni that is really a metal, or make a real gap far too wide: in one of our tests three times the measured one.", "Spin–orbit coupling, which is left out, splits a partly filled f shell, and may change this gap markedly.", "The remaining notes are on the crystal's structure and ground state.", "A partly filled 5f shell has several states in r²SCAN, and a calculation can end in one that is up to 0.1 eV per atom above the lowest, with another gap and another ranking of the magnetic orders.", "The ground state's moments on neptunium are the spins alone, without the orbital moments that spin–orbit coupling brings. The real moments on neptunium, and their order, may be quite different, or they may vanish.", "r²SCAN puts the filled 5f levels of neptunium too high and the empty ones too low, so the real gap may be much wider than r²SCAN's.", "r²SCAN+rVV10 can choose the wrong magnetic order, or give one to a crystal that really has none."], "caution": "Some of these results are doubtful; see the notes after them.", "values": {"band_gap_eV": 0.84, "gap_type": "direct", "least_direct_gap_eV": 0.84, "band_gap_with_spin_orbit_eV": null}, "structure": {"cell": {"a": 4.096, "b": 15.846, "c": 10.756}, "sites": [["Cs", "4c", 0, 0.2629, 0.25], ["Co", "4c", 0, 0.5395, 0.25], ["Np", "4a", 0, 0, 0], ["Se", "4c", 0, 0.947, 0.25], ["Se", "8f", 0, 0.3802, 0.5604]], "relaxed_in": "r²SCAN+rVV10", "starting_structure": "a calculated one from the Open Quantum Materials Database"}, "ground_state": {"method": "r²SCAN+rVV10", "program": "dft", "energy_above_hull_meV_per_atom": 0, "band_gap_eV": 0.44, "band_gap_with_spin_orbit_eV": 0.54, "magnetic_order": "antiferromagnetic"}, "notes_on_the_results": {"notes": ["HSE06's state is the lower of two that were found with the d or f orbitals filled differently, by 21 meV per atom.", "HSE06 with spin–orbit coupling isn't set up here for magnets. The change that the coupling makes in r²SCAN+rVV10 would leave a gap of 0.93 eV, but what it does to this partly filled shell there needn't hold in HSE06.", "The remaining notes are on the crystal's structure and ground state.", "In its magnetic order, a distortion strains the crystal by up to 0.5% and shifts atoms by up to 0.02 Å, which is averaged out in the structure that is given.", "The ground state's band edges weren't searched for again with spin–orbit coupling, so its gap with that may be too wide."]}, "run_times": {"this_property": ["HSE06 single point with band energies, 2 runs (24 atoms, 12 k-points, bands at 7 k-points, spin-polarised): 42 to 79 min each on 32 vCPUs (Intel Xeon).", "PBEsol+U single point, with its SCF unconverged, 2 runs (24 atoms, 4 k-points, spin-polarised): 5.9 to 11 min each on 4 vCPUs (Intel Xeon).", "PBEsol+U single point (24 atoms, 4 k-points, spin-polarised): 3.7 min on 16 vCPUs (AMD EPYC).", "PBEsol+U single point (24 atoms, 4 k-points, spin-polarised): 51 s on 4 vCPUs (Intel Xeon).", "PBEsol+U search for the lowest filling of the orbitals (24 atoms, 4 k-points, spin-polarised, light settings): 19 min on 4 vCPUs (Intel Xeon).", "Together these used 68 vCPU-hours."]}}